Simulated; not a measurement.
{"formula": "C12H19BO3", "space_group": "P-1", "property": "effective masses", "method": {"name": "r²SCAN+rVV10 without spin–orbit coupling or phonons, as the bare bands' conductivity masses, averaged over each edge's carriers at 300 K", "program": "The DFT code and BoltzTraP2 26.3.1"}, "notes": ["A carrier's mass is the harmonic mean over directions.", "The distance to the next band is the least at one k-point, among the states within 0.1 eV of the edge.", "A density-of-states mass gives the effective density of states at 300 K, and can lie under the conductivity mass where a band isn't parabolic.", "Values are capped at 50 mₑ. A heavier mass is only rough, and the interpolation's noise can make it far too light.", "Coordinates of k are in the reciprocal axes of the conventional cell.", "The remaining notes are on the crystal's structure and ground state.", "In a crystal of molecules, the gap in r²SCAN+rVV10 was typically 35 to 45% narrower than by G₀W₀ in our tests."], "structure": {"cell": {"a": 4.989, "b": 9.796, "c": 12.622, "alpha": 76.7, "beta": 83, "gamma": 73.85}, "sites": [["C", "2i", -0.0223, 0.1674, 0.4038], ["C", "2i", 0.0444, 0.3076, 0.3411], ["C", "2i", 0.0706, 0.479, 0.8198], ["C", "2i", 0.1417, 0.6166, 0.7533], ["C", "2i", 0.2093, 0.2654, 0.9771], ["C", "2i", 0.2275, 0.9982, 0.128], ["C", "2i", 0.2445, 0.8709, 0.2063], ["C", "2i", 0.2663, 0.4053, 0.9115], ["C", "2i", 0.3905, 0.0903, 0.1354], ["C", "2i", 0.4163, 0.0744, 0.7031], ["C", "2i", 0.4325, 0.9467, 0.779], ["C", "2i", 0.4224, 0.8304, 0.292], ["H", "2i", 0.0194, 0.0872, 0.3523], ["H", "2i", -0.0087, 0.2816, 0.0104], ["H", "2i", 0.0213, 0.3824, 0.3958], ["H", "2i", 0.0811, 0.4041, 0.766], ["H", "2i", 0.1467, 0.4933, 0.1469], ["H", "2i", 0.1256, 0.6915, 0.8079], ["H", "2i", 0.0854, 0.0262, 0.0635], ["H", "2i", 0.1048, 0.118, 0.4742], ["H", "2i", 0.1145, 0.801, 0.2004], ["H", "2i", 0.2425, 0.8136, 0.5664], ["H", "2i", 0.1633, 0.3436, 0.5827], ["H", "2i", 0.2531, 0.183, 0.927], ["H", "2i", 0.2637, 0.2847, 0.3101], ["H", "2i", 0.2506, 0.4791, 0.9666], ["H", "2i", 0.2698, 0.5317, 0.4534], ["H", "2i", 0.2764, 0.0999, 0.6377], ["H", "2i", 0.3612, 0.5902, 0.7219], ["H", "2i", 0.31, 0.8733, 0.7741], ["H", "2i", 0.4831, 0.3814, 0.8777], ["B", "2i", 0.4393, 0.6889, 0.3797], ["O", "2i", 0.2241, 0.6233, 0.3991], ["O", "2i", 0.3328, 0.376, 0.558], ["O", "2i", 0.3926, 0.2169, 0.0649]], "relaxed_in": "r²SCAN+rVV10", "starting_structure": "a measured one from the Crystallography Open Database"}, "values": {"electron_mass_mₑ": 4.0, "electron_masses_by_direction_mₑ": {"at 3° from a": 1.7, "at 8° from [01−1]": 7.8, "at 16° from [1−1−1]": 35}, "electron_density_of_states_mass_mₑ": 5.1, "effective_density_of_conduction_states_at_300_K_per_cm3": 2.9e+20, "conduction_bottom_at": "zone-boundary point k = (0.5, 0.5, 0)", "distance_to_the_next_conduction_band_eV": 0.0, "hole_mass_mₑ": 18, "hole_masses_by_direction_mₑ": {"at 7° from the normal to the bc plane": 9.5, "at 14° from the normal to the ac plane": 20, "at 10° from c": "over 50"}, "hole_density_of_states_mass_mₑ": 8.2, "effective_density_of_valence_states_at_300_K_per_cm3": 5.8e+20, "valence_top_at": "zone-boundary point k = (0, 0, 0.5)", "distance_to_the_next_valence_band_eV": 0.05}, "ground_state": {"method": "r²SCAN+rVV10", "program": "dft", "energy_above_hull_meV_per_atom": 122, "magnetic_order": "none"}, "notes_on_the_results": {"notes": ["Holes, whose edge lies at the zone-boundary point k = (0, 0, 0.5): 9.50 mₑ at 7° from the normal to the bc plane, 20.5 at 14° from the normal to the ac plane and 66 at 10° from c, with a harmonic mean of 17.7. Their density-of-states mass, with all bands and valleys, is 8.16 mₑ. At the edge's own wavevector, the next band lies 0.11 eV lower. Among the states within 0.1 eV of the edge, that vertical distance falls to about 0.05 eV.", "The remaining notes are on the crystal's structure and ground state.", "Its volume ends 9% smaller than in the measured structure from which it began. The calculation leaves out thermal and zero-point expansion."], "on_the_method": {"known_error": "We have no test on crystals of molecules or on bands as narrow as its electrons' and holes', whose masses depend strongly on the functional, and whose real carriers often hop as small polarons."}}, "run_times": {"this_property": ["r²SCAN+rVV10 single point with band energies, 5 runs (70 atoms, 20 k-points): from 16 s (bands at 58 k-points) to 50 s (bands at 320 k-points) on 16 vCPUs (AMD EPYC), summing to 2.9 min.", "BoltzTraP2, band interpolation and Boltzmann transport (70 atoms, 6 bands, 581 irreducible k-points): 5 s on 4 vCPUs (Intel Xeon).", "Together these used 47 vCPU-minutes."]}}